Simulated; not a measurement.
{"formula": "CaAl2GeO6", "space_group": "C2/c", "property": "dielectric response", "method": {"name": "r²SCAN perturbation theory, at 0 K", "program": "dft", "known_error": "In our tests against measurements, in r²SCAN, electronic permittivities of main-group and closed-shell compounds were typically 4% too high (65 crystals)."}, "notes": ["The indices and the reflectance, at normal incidence, hold well below the gap and above the vibrations, and the polarisability is by Clausius and Mossotti's relation. A single permittivity is a mean over directions, and the single index and the reflectance follow from the mean electronic permittivity. The principal indices are listed lowest first, and the birefringence is their spread.", "Tensors have x along a and y in the plane of a and b, and a Born tensor is that of the atom at its site's listed position, with a row for each direction of the field. An element's sites are numbered in the structure's order.", "The listed frequencies are harmonic, at Γ and transverse, with each degenerate set given once, and a negative one is imaginary. Stability away from Γ wasn't calculated.", "The remaining notes are on the crystal's structure and ground state.", "The gap in r²SCAN is typically 20 to 30% too narrow, by our tests."], "caution": "Some of these results are doubtful; see the notes after them.", "values": {"static_permittivity": null, "electronic_permittivity": 2.89, "ionic_permittivity": null, "refractive_index": 1.7, "principal_refractive_indices": [1.678, 1.692, 1.729], "birefringence": 0.052, "reflectance_below_the_gap": 0.067, "electronic_polarisability_Å3_per_formula_unit": 11.3, "static_permittivity_tensor": null, "electronic_permittivity_tensor": [[2.82, 0, -0.03], [0, 2.86, 0], [-0.03, 0, 2.98]], "born_charges_e": [{"site": "Ca", "mean": 2.38, "tensor": [[2.08, 0, -0.18], [0, 2.4, 0], [-0.15, 0, 2.67]]}, {"site": "Al", "mean": 2.82, "tensor": [[3.14, -0.06, 0.18], [-0.27, 2.66, -0.01], [0.01, 0.2, 2.66]]}, {"site": "Ge", "mean": 3.07, "tensor": [[2.94, 0, -0.13], [0, 3.1, 0], [0, 0, 3.17]]}, {"site": "O1", "mean": -1.79, "tensor": [[-1.33, -0.11, 0.01], [-0.13, -2.11, -0.54], [0.06, -0.51, -1.93]]}, {"site": "O2", "mean": -1.88, "tensor": [[-2.09, 0.11, 0.03], [0.07, -1.58, -0.39], [0.16, -0.3, -1.99]]}, {"site": "O3", "mean": -1.87, "tensor": [[-2.23, 0.34, -0.07], [0.26, -1.72, -0.08], [-0.16, -0.03, -1.66]]}], "infrared_active_frequencies_cm-1": [58, 142, 186, 223, 232, 246, 285, 300, 304, 336, 351, 356, 389, 443, 478, 485, 491, 497, 520, 568, 624, 746, 750, 753, 845, 855, 862], "permittivity_that_each_adds": null, "other_optical_frequencies_cm-1": [-24, 128, 155, 178, 206, 219, 270, 284, 292, 300, 323, 352, 354, 358, 395, 419, 439, 460, 465, 511, 558, 571, 593, 640, 710, 770, 809, 817, 839, 877], "highest_polar_longitudinal_frequency_cm-1": 928}, "structure": {"cell": {"a": 8.641, "b": 10.691, "c": 5.872, "beta": 115.61}, "sites": [["Ca", "4e", 0, 0.1047, 0.25], ["Al", "8f", 0.1291, 0.4246, 0.1658], ["Ge", "4e", 0, 0.8055, 0.25], ["O", "8f", 0.0959, 0.2655, 0.0454], ["O", "8f", 0.1204, 0.4479, 0.4639], ["O", "8f", 0.1333, 0.0856, 0.6925]], "relaxed_in": "r²SCAN", "starting_structure": "a calculated one from the Alexandria database"}, "ground_state": {"method": "r²SCAN", "program": "dft", "energy_above_hull_meV_per_atom": 84, "magnetic_order": "none"}, "notes_on_the_results": {"notes": ["The static permittivity is too unsure to count as a result. A vibration at Γ is imaginary, at 24i cm⁻¹, so in r²SCAN the crystal would distort, unless zero-point motion or heat holds it. The ions' response holds only at a minimum. Moving the atoms along the vibration at 24i cm⁻¹ would lower the space group to P-1. As calculated, the static permittivity would be 6.59 along b, and from 6.25 to 25.0 in the plane of a and c, with a mean of 12.6.", "The lowest optical vibration's kinetic energy is 72% Ca and 21% O, and the highest one's 90% O.", "By site, the lowest vibration's kinetic energy is 72% Ca and 11% O3.", "The structure's symmetry forbids piezoelectricity."]}, "run_times": {"this_property": ["r²SCAN DFPT Γ-point phonons, permittivity and Born charges with their ground state (20 atoms, 36 k-points, further k-points of its own for the field's response): 23 s on 16 vCPUs (AMD EPYC)."]}}